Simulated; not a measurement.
{"formula": "BeB12C2", "space_group": "R-3m", "property": "magnetic ground state among collinear orders", "method": {"name": "r²SCAN", "program": "dft", "known_error": "On insulators without a U in our tests, it told rightly whether a magnet has a net moment or is an antiferromagnet in 124 of 135, missed measured ordered moments by 0.4 μB on average, and gave an order to 9 of 22 that really have none. Its competing phases and elements may have used one too. Put on one zero, their energies agreed within 0.13 meV per atom in nine of ten, but about one magnetic run in fifty ended in another state."}, "notes": ["The moments are spins alone, and a site's is that within a sphere whose radius is about 0.4 of its atom's shortest bond."], "caution": "Some of these results are doubtful; see the notes after them.", "values": {"magnetic_order": "antiferromagnetic", "kind_of_order_is_decided_in_this_method": true, "net_moment_μB_per_formula_unit": 0.0, "site_moments_μB": {"Be": [0.08, -0.08], "C": [0.17, -0.17]}, "list_of_orders": [{"order": "the ground state's order (spins opposed in 3/4 of the C–C pairs at 3.32 Å)", "energy_meV_per_magnetic_atom": -32}, {"order": "spins opposed in all of the C–C pairs at 3.32 Å", "energy_meV_per_magnetic_atom": -26}, {"order": "spins opposed in 1/4 of the C–C pairs at 3.32 Å", "energy_meV_per_magnetic_atom": -21}, {"order": "spins opposed in half of the C–C pairs at 3.32 Å", "energy_meV_per_magnetic_atom": -20}, {"order": "no moments", "energy_meV_per_magnetic_atom": 0}]}, "structure": {"cell": {"a": 5.594, "c": 12.324}, "sites": [["Be", "3a", 0, 0, 0], ["B", "18h", 0.1097, 0.8903, 0.3872], ["B", "18h", 0.1612, 0.8388, 0.1422], ["C", "6c", 0, 0, 0.1349]], "relaxed_in": "r²SCAN", "starting_structure": "a calculated one from the Materials Project"}, "ground_state": {"method": "r²SCAN", "program": "dft", "energy_above_hull_meV_per_atom": 97}, "notes_on_the_results": {"notes": ["By their coarse meshes of k-points, the list's energies can be several meV off.", "Spins are opposed in 3/4 of the C–C pairs at 3.32 Å.", "This is the lowest state found from nine collinear starts. The list's distances and energies, per C, are from rougher runs with fewer k-points, on the structure relaxed from parallel spins. With the two compared states relaxed and with the full k-points, this state lies 34 meV per C below the state without moments. In the list, the states at −21, −20 and 0 are metals.", "In r²SCAN, a gap as narrow as this crystal's is often half the real one, or less."]}}